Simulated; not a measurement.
{"formula": "MgTe2O5", "space_group": "Pbcn", "property": "point defect", "of": {"defect": "Mg on Te's site"}, "method": {"name": "DD-RSH-CAM supercell at one k-point, with the atoms held where r²SCAN left them after a search in PBEsol, and corrected for its size", "program": "VASP 6.6.1, with our DFT code for the band gap and the permittivities, and pydefect 0.10.1 for the correction"}, "notes": ["Charges from +2 to −2 were calculated, in a supercell of 128 atoms whose images lie 12.9 Å apart. There, at one mean-value k-point, away from Γ, VASP relaxed 16 defect structures with PBEsol, and then, with r²SCAN, the best at each charge that the defect held. A relaxation stops, often at its first step in the second functional, once it is predicted to gain under 4 meV more in the first or 8 meV in the second, and that gain is counted. One that runs out of steps may have up to 50 meV left. The size correction (after Kumagai and Oba) uses a static permittivity of 8 to 21 by axis.", "This Mg has no valence electron left to give once the defect's charge is −2, so at 0 the further holes are on the host's atoms. Only the nearest neighbours are listed, so longer bonds may be left out.", "In our tests on nine oxides of Zn, Cd or main-group metals, DD-RSH-CAM's gap was always wider than the measured one, by 0.7 eV on average. So this gap may be too wide, and levels may lie nearer one edge or both than is given.", "The remaining notes are on the crystal's structure and ground state.", "The gap in r²SCAN is typically 20 to 30% too narrow, by our tests."], "caution": "Some of these results are doubtful; see the notes after them.", "structure": {"cell": {"a": 7.291, "b": 10.697, "c": 5.988}, "sites": [["Mg", "4c", 0, 0.0574, 0.25], ["Te", "8d", 0.1347, 0.3455, 0.009], ["O", "4c", 0, 0.4372, 0.25], ["O", "8d", 0.1485, 0.066, 0.5504], ["O", "8d", 0.1897, 0.2051, 0.1832]], "relaxed_in": "r²SCAN", "starting_structure": "a measured one from the Crystallography Open Database"}, "values": {"host_band_gap_eV": 4.25, "stable_charges": [0, -1, -2], "transition_levels": [{"charges": "0/-1", "above_valence_band_eV": null, "below_conduction_band_eV": null}, {"charges": "-1/-2", "above_valence_band_eV": 1.69, "below_conduction_band_eV": 2.56}]}, "ground_state": {"method": "r²SCAN", "program": "our DFT code", "energy_above_hull_meV_per_atom": 10, "magnetic_order": "none"}, "notes_on_the_results": {"notes": ["VASP then ran DD-RSH-CAM on three of the defect's structures and on the perfect cell, with the atoms held. Those are the states that were stable in r²SCAN or might become so, and the hybrid hasn't tested any other charge. The valence-band top is the perfect cell's highest level, moved by r²SCAN's step from its k-point to the true top, and the gap of 4.3 eV is DD-RSH-CAM's by our DFT code. These values leave out spin–orbit coupling, which narrows the ground state's gap by 0.05 eV. DD-RSH-CAM's share of exact exchange falls from 100% at short range to 24% at long range, which is the inverse of the crystal's electronic permittivity, and is half way between at 0.4 Å.", "A carrier that is widely spread in r²SCAN isn't shown to be localised in the hybrid. In so small a cell its exchange with itself and the size correction then make its level too deep, so that isn't settled. In our tests such acceptors came out 0.15 to 0.35 eV deeper than measured.", "As the Fermi level rises through the gap, the defect's charge goes from 0 to −1, then −2. (0/−1) isn't settled, and came out 0.44 eV above the valence-band top and 3.82 eV below the conduction-band bottom. (−1/−2) lies 1.69 eV above the valence-band top and 2.56 eV below the conduction-band bottom. No positive state was found to be stable in the gap.", "Counting from the valence-band top, the study from r²SCAN's energies, in HSE06's gap of 3.4 eV, has (0/−1) not settled; (−1/−2) at 1.47 eV. That puts (−1/−2) 1.90 eV below HSE06's conduction-band bottom. That study's energy at a charge of −1 isn't plain r²SCAN's, whose self-interaction tends to spread a carrier. The trapped hole's energy is taken from its orbital, as calculated in the same structure without that carrier.", "At a charge of −2, it has 4 O at 1.85 to 2.11 Å, where Te had 3 O at 1.86 to 2.00 Å, and lies 0.3 Å off the site. At a charge of −1, with one unpaired electron and 92% of the atoms' spin on one O, it has 4 O at 1.94 to 2.05 Å, where Te had 3 O at 1.86 to 2.00 Å. At a charge of 0, it has 5 O at 1.98 to 2.11 Å, where Te had 3 O at 1.86 to 2.00 Å, and lies 0.6 Å off the site, and one O atom has moved 1.3 Å off its site, and two O have formed a bond of 1.52 Å.", "At a charge of −1, DD-RSH-CAM leaves a force of 1.3 eV/Å, net of any in the perfect cell, on an atom, so that state might gain up to some tenths of an eV by relaxing. With self-interaction taken out, the study in r²SCAN traps a hole 1.47 eV from the valence-band top, at a charge of −1. Methods can differ by half an eV or more on such a carrier, even on one structure."], "on_the_method": {"known_error": "This sort of defect wasn't checked systematically, but donors' levels deeper than 0.1 eV were 0.4 eV from measured ones on average, and anion vacancies' 0.2 eV."}}, "run_times": {"this_property": ["Our DFT code, r²SCAN DFPT permittivity and Born charges with their ground state (32 atoms, 36 k-points, further k-points of its own for the field's response): 56 s on 16 vCPUs (Intel Xeon).", "Our DFT code, RPA@r²SCAN dielectric matrix at one q-point with its ground state (32 atoms, 2 k-points, 1,948 empty bands, 150 eV screening cutoff): 2.1 min on 16 vCPUs (AMD EPYC).", "Our DFT code, DD-RSH-CAM single point (32 atoms, 24 k-points): 3.3 min on 16 vCPUs (AMD EPYC).", "Our DFT code, DD-RSH-CAM's screened stand-in single point with band energies (32 atoms, 24 k-points, bands at 1 k-point): 3.8 min on 16 vCPUs (AMD EPYC).", "Our DFT code, r²SCAN single point (32 atoms, 24 k-points): 17 s on 4 vCPUs (AMD EPYC).", "Our DFT code, HSE06 single point with band energies (32 atoms, 24 k-points, bands at 1 k-point): 3.0 min on 16 vCPUs (AMD EPYC).", "Our DFT code, r²SCAN single point with band energies (32 atoms, 54 k-points, bands at 4 k-points): 11 s on 16 vCPUs (AMD EPYC).", "Our DFT code, r²SCAN DFPT Γ-point phonons, permittivity and Born charges with their ground state (32 atoms, 36 k-points, further k-points of its own for the field's response): 3.0 min on 16 vCPUs (Intel Xeon).", "pydefect, finite-size charge corrections, 24 runs: 2 to 4 s each on 4 vCPUs, summing to 70 s.", "Its runs, timed or not, include those on the perfect crystal, and the semilocal search for the defect's structures."]}}